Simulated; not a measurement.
{"formula": "MoNi2Pt2", "space_group": "C2/m", "property": "magnetic ground state among collinear orders", "method": {"name": "r²SCAN", "program": "dft", "known_error": "On metals of V to Ni other than oxides and halides in our tests, it told rightly whether a magnet has a net moment or is an antiferromagnet in 82 of 96, made strong magnets' net moments 14% too large on average, and gave moments to 13 of 22 that have no magnetic order. Its competing phases and elements may have used any of our builds. Put on one zero, their energies agreed within 0.13 meV per atom in nine of ten, but about one magnetic run in fifty ended in another state."}, "notes": ["The values leave out spin–orbit coupling."], "values": {"magnetic_order": "none", "kind_of_order_is_decided_in_this_method": true, "net_moment_μB_per_formula_unit": 0.0}, "structure": {"cell": {"a": 8.289, "b": 3.737, "c": 5.952, "beta": 133.5}, "sites": [["Mo", "2a", 0, 0, 0], ["Ni", "4i", 0.3903, 0, 0.1855], ["Pt", "4i", 0.2051, 0, 0.6136]], "relaxed_in": "r²SCAN", "starting_structure": "a calculated one from the Alexandria database"}, "ground_state": {"method": "r²SCAN", "program": "dft", "energy_above_hull_meV_per_atom": 30}, "notes_on_the_results": {"notes": ["No lower state came from starting with parallel or opposed spins."]}}